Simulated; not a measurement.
{"formula": "Sr2F5", "space_group": "Ibam", "property": "orbital make-up of the electronic states", "method": {"name": "r²SCAN, with Löwdin's projections of the states", "program": "our DFT code", "known_error": "In our tests on 61 crystals, our DFT code and VASP agreed within 0.05 eV on a centre and 1 point on a share nine times in ten, but another choice of orbitals often changes a share by 10 to 60% of itself, and typically moves a centre by 0.1 eV, or by 0.3 for an early metal's d and 0.7 for a metal's p."}, "notes": ["Our DFT code projects the states on free atoms' orbitals, made orthogonal by Löwdin's method, and our own script averages over energy, so counts and shares are approximate.", "A shell's centre is the mean energy of the middle 80% of its filled states, over all its element's atoms, and its marks are the means around their 10% and 90% points. Its count includes its share of the bonds, so a formally empty shell has one too.", "What a shell has below the lowest energy that is counted, as in the 2s bands of N, O and F, is left out, so its count can be short.", "Energies are from the Fermi level, and states are counted down to −12 eV. A shell may have gaps between its marks, so its centre is a mean and needn't be a level. Weight in a distant band can pull a mark far out, and the centre too.", "Densities of states are of both spins, and are converged to about 5%, except beside narrow peaks and in dips. Those at the Fermi level are averaged over about 0.1 eV, so beside a steep edge they take in its tail.", "The rest of the states lies in shells that aren't named, such as most elements' outer s, or in no orbital, as between the atoms. Most metals' empty p shells aren't projected on, so their neighbours' counts and shares take in part of that weight.", "The empty d shell of Sr is projected on for the shares, and not for the counts.", "The d shell of Sr is wide enough to take in part of the neighbours' states, so its weight at the Fermi level can be too high.", "The remaining notes are on the crystal's structure and ground state.", "Without a U, r²SCAN can turn an insulating oxide or halide with moments into a metal.", "r²SCAN can give a metal moments that are too large, or that the real one lacks, and can choose the wrong order."], "caution": "The crystal's structure or ground state is in some doubt; see the notes after the results.", "structure": {"cell": {"a": 6.52, "b": 12.836, "c": 4.68}, "sites": [["Sr", "8j", 0.2294, 0.3831, 0], ["F", "4a", 0, 0, 0.25], ["F", "8g", 0, 0.2337, 0.25], ["F", "8j", 0.1442, 0.5771, 0]], "relaxed_in": "r²SCAN", "starting_structure": "a calculated one from the Alexandria database"}, "values": {"filled_shells": {"F 2p": {"electrons_per_atom": 5.6, "centre_eV": -1.62, "lower_mark_eV": -2.8, "upper_mark_eV": -0.6}}, "states_at_the_fermi_level_per_eV_per_atom": 0.095, "mean_states_per_eV_per_atom_in_ranges_from_the_fermi_level": {"−1.5 to 0 eV": 1.23, "−0.3 to 0 eV": 0.12, "0 to 0.3 eV": 0.094, "0 to 1.5 eV": 0.095}, "shares_at_the_fermi_level_percent": {"F 2p": 98, "Sr 4d": 1, "the rest": 1}, "states_at_the_fermi_level_per_eV_per_atom_of_its_element": {"Sr 4d": 0.003, "F 2p": 0.13}}, "ground_state": {"method": "r²SCAN", "program": "our DFT code", "energy_above_hull_meV_per_atom": 32, "magnetic_order": "ferromagnetic", "kind_of_order_is_decided_in_this_method": false}, "notes_on_the_results": {"notes": ["Within 1.5 eV of the Fermi level the density of states, per eV and atom and averaged over about 0.1 eV, is highest (2.42) at −0.95 eV. It stays above half of that from −1.28 to −0.68 eV. Within 1.5 eV of the Fermi level it is lowest (0.000) at the upper end of that range.", "The remaining notes are on the crystal's structure and ground state.", "The magnetic order is undecided, since the lowest states are too close to rank with confidence."]}, "run_times": {"this_property": ["Our DFT code, r²SCAN single point with density of states, 2 runs (14 atoms, 8×8×8 k-mesh, 15×15×15 k-mesh for the density of states, spin-polarised): 78 to 87 s each on 16 vCPUs (AMD EPYC).", "Of these, the runs added for the analysis of the shells (methods run: r²SCAN) used 23 vCPU-minutes.", "Of these, the runs added for the analysis of the Fermi level (methods run: r²SCAN) used 21 vCPU-minutes.", "A calculation may also rest on runs that weren't added for it."]}}